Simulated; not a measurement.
{"formula": "RbBaCuCl4", "space_group": "P2_1/m", "property": "Bader charges", "method": {"name": "r²SCAN+rVV10, with Bader's analysis of the density", "program": "our DFT code", "known_error": "In our tests on over 100 crystals, our DFT code's and VASP's mean charges of an element differed by 0.01 e in the median, and by about 0.3 e at most, in perchlorates, where our DFT code's match a calculation with all the electrons."}, "notes": ["A Bader charge is not an oxidation state: in a salt it's usually smaller, and in an alloy it also counts how the atoms share the space.", "Our own script averages the atoms' charges, and gives any maximum of the density on a bond between two like atoms of a non-metal or metalloid to those atoms.", "The remaining notes are on the crystal's structure and ground state.", "r²SCAN binds monovalent Cu in halides too weakly against divalent Cu and the metal, by 0.3 to 0.5 eV for each Cu atom in our tests against measurement. So it makes the real CuCl, CuBr and CuI unstable, and halides with less Cu too stable.", "r²SCAN+rVV10 puts Cu's and Ag's filled d levels too high, so such a compound's gap is typically 1 to 2 eV too narrow, and can close."], "values": {"mean_charges_e": {"Rb": 0.87, "Ba": 1.59, "Cu": 0.59, "Cl": -0.76}, "mean_basin_volumes_Å3": {"Rb": 28.1, "Ba": 25.9, "Cu": 14.2, "Cl": 31.6}}, "structure": {"cell": {"a": 6.705, "b": 6.836, "c": 9.022, "beta": 109.51}, "sites": [["Rb", "2e", 0.2368, 0.25, 0.4337], ["Ba", "2e", 0.2663, 0.25, 0.946], ["Cu", "2e", 0.72, 0.25, 0.8034], ["Cl", "2e", 0.8926, 0.25, 0.0725], ["Cl", "2e", 0.9003, 0.25, 0.6333], ["Cl", "4f", 0.4797, 0.5071, 0.7587]], "relaxed_in": "r²SCAN+rVV10", "starting_structure": "a calculated one from the Alexandria database"}, "ground_state": {"method": "r²SCAN+rVV10", "program": "our DFT code", "energy_above_hull_meV_per_atom": 29, "magnetic_order": "none"}, "run_times": {"this_property": ["Our DFT code, r²SCAN+rVV10 single point with Bader charges (14 atoms, 96 k-points): 16 s on 16 vCPUs (Intel Xeon)."]}}